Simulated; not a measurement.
{"formula": "Hf3FePd12", "space_group": "P4/mmm", "property": "electric field gradients and quadrupole couplings", "method": {"name": "r²SCAN", "program": "dft", "known_error": "In our tests on 74 crystals, none a known magnet or with a U, 83 quadrupole couplings lay typically 10% from the measured ones, but small ones can be far off, and in four salts with nearly degenerate d orbitals Fe's Mössbauer splittings were mostly 1.6 to 3 times too large."}, "notes": ["Spin–orbit coupling is left out, which can move the gradients at and beside Hf. In our tests it moved some heavy elements' by next to nothing, and Bi's in Bi₂Se₃ by over half.", "The gradients are those of the magnetic state, whose order, uneven filling of the orbitals or slight distortion can give a site a gradient or an asymmetry that the structure's symmetry forbids. An NQR line leaves out the hyperfine field of that order, which would split it.", "The remaining notes are on the crystal's structure and ground state.", "r²SCAN can give a metal moments that are too large, or that the real one lacks, and can choose the wrong order."], "caution": "Some of these results are doubtful; see the notes after them.", "structure": {"cell": {"a": 3.958, "c": 15.782}, "sites": [["Hf", "1a", 0, 0, 0], ["Hf", "2g", 0, 0, 0.2567], ["Fe", "1b", 0, 0, 0.5], ["Pd", "1c", 0.5, 0.5, 0], ["Pd", "1d", 0.5, 0.5, 0.5], ["Pd", "2h", 0.5, 0.5, 0.2519], ["Pd", "4i", 0, 0.5, 0.126], ["Pd", "4i", 0, 0.5, 0.3789]], "relaxed_in": "r²SCAN", "starting_structure": "a calculated one from the Alexandria database"}, "values": {"sites": null}, "ground_state": {"method": "r²SCAN", "program": "dft", "energy_above_hull_meV_per_atom": 0, "magnetic_order": "antiferromagnetic"}, "notes_on_the_results": {"notes": ["The gradients are for atoms at rest. Vzz is the tensor's principal value of largest size, in 10²¹ V/m², and η its asymmetry. C_Q is the size of eQVzz/h, for ¹⁷⁷Hf, which has spin 7/2 and Q = +3370 mb (Stone, IAEA, INDC(NDS)-0833, 2021). A site's number counts its element's sites in the structure's order. None is given as a value, since a gradient at Hf didn't settle.", "The gradient at Hf1 didn't settle, since its Vzz of about −0.13 changes by 0.07 on a coarser mesh of k-points.", "At Hf2, Vzz = −0.42 along c and η = 0.37, so ¹⁷⁷Hf has C_Q = 33.8 MHz and its highest NQR line at 7.15 MHz.", "Vzz at other sites: Fe +0.23, Pd1 −9.52, Pd2 −5.78, Pd3 −10.1, Pd4 −9.28, Pd5 −7.78.", "At another element's site that isn't called unsure, a coarser mesh of k-points may change the gradient by up to a quarter, or by 0.04 × 10²¹ V/m² where it is small."]}, "run_times": {"this_property": ["r²SCAN single point with electric field gradients, 2 runs (32 atoms, spin-polarised): 80 s (112 k-points) and 1.8 min (200 k-points) on 16 vCPUs (AMD EPYC)."]}}